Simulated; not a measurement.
{"formula": "Ba3Ga2TiO8", "space_group": "P-3m1", "property": "Bader charges", "method": {"name": "r²SCAN, with Bader's analysis of the density", "program": "our DFT code", "known_error": "In our tests on over 100 crystals, our DFT code's and VASP's mean charges of an element differed by 0.01 e in the median, and by about 0.3 e at most, in perchlorates, where our DFT code's match a calculation with all the electrons."}, "notes": ["Sites are numbered by element in the order of the structure's list, and are given only where an element's atoms differ by 0.05 e or more.", "A Bader charge is not an oxidation state: in a salt it's usually smaller, and in an alloy it also counts how the atoms share the space.", "Our own script averages the atoms' charges, and gives any maximum of the density on a bond between two like atoms of a non-metal or metalloid to those atoms.", "The remaining notes are on the crystal's structure and ground state.", "In a wide-gap oxide of Ti, V, Nb, Ta, Mo or W, the gap in r²SCAN is typically 0 to 15% below the measured edge of absorption, by our tests."], "structure": {"cell": {"a": 5.697, "c": 7.387}, "sites": [["Ba", "1a", 0, 0, 0], ["Ba", "2d", "1/3", "2/3", 0.3363], ["Ga", "2d", "1/3", "2/3", 0.7691], ["Ti", "1b", 0, 0, 0.5], ["O", "2d", "1/3", "2/3", 0.0077], ["O", "6i", 0.1614, 0.8386, 0.6594]], "relaxed_in": "r²SCAN", "starting_structure": "a calculated one from the Alexandria database"}, "values": {"mean_charges_e": {"Ba": 1.58, "Ga": 1.86, "Ti": 2.35, "O": -1.35}, "charges_of_unlike_sites_e": {"Ba1": 1.63, "Ba2": 1.56}, "mean_basin_volumes_Å3": {"Ba": 22.8, "Ga": 8.7, "Ti": 6.9, "O": 14.4}}, "ground_state": {"method": "r²SCAN", "program": "our DFT code", "energy_above_hull_meV_per_atom": 67, "magnetic_order": "none"}, "run_times": {"this_property": ["Our DFT code, r²SCAN single point with Bader charges (14 atoms, 240 k-points): 19 s on 4 vCPUs (AMD EPYC)."]}}